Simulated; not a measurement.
{"material": "amorphous B₀.₆Ta₀.₄O₁.₉ on GaN", "family": "amorphous insulators on GaN and silicon carbide", "design": {"channel": "GaN", "host": "B", "guest": "Ta", "share": 0.4, "nitrogen": 0}, "what": "one periodic stack of amorphous B₀.₆Ta₀.₄O₁.₉ and GaN(0001), with two interfaces", "formula": "Ga120Ta16B24H18N120O85", "method": "Quenched from the melt with the learned potential PET-MAD, and partly relaxed in r²SCAN with the channel's inner planes held. The barriers use this stack's line-up, HSE06 edges for the channel, and dielectric-dependent PBE0 edges for the vibrating glass. The channel is two mirrored halves, whose backs are capped with hydrogen and face each other across a gap.", "check_against_measurements": {"summary": "Barriers for holes were compared with 18 photoemission values from three groups, mostly of simple oxides on GaN. A change of insulator within one group's values was 0.63 eV off, against 1.03 eV for predicting no change, but among the metal oxides alone it was hardly better than predicting no change. Barriers for electrons failed the same check (1.6 eV off, no better than no change), and oxynitrides, the interface's own dipole and the other properties are unchecked.", "properties": {"barrier for holes": {"bar": "missed, with an error in a change of 0.63 eV, where 0.5 was allowed and predicting no change gives 1.03", "least_change_taken_as_resolved": "0.65 eV"}}, "failed": {"barrier for electrons": "an error in a change of 1.63 eV, against a bar of 0.50 and 1.60 for predicting no change"}}, "known_limit": "Against 12 measured cases on GaN and SiC, ten of this method's conduction edges were within about 0.8 eV, as often high as low. MgO's was about 3 eV too low, and that of an oxide of Al and Ti 1.5 eV too high. So a change in the barrier for electrons between insulators was no better than predicting none.", "caveats": ["By our own rule, a cell is partly crystallised if its cations' strongest Bragg peak is over half a perfect crystal's. Glassy ones have 0.15 to 0.4 of it, and some lie between.", "The hybrid's gaps of these glasses can miss those of real films by about 2 eV either way. Silica's is 9.9 eV against a measured 8.9 (Afanas'ev and Stesmans, 2000), and MgO's barriers on GaN are 2.3 eV for holes and 0.1 for electrons, against a measured 1.2 and 2.8 (Supardan and colleagues, 2019)."], "quench_ps": 13.8, "partly_crystallised": false, "strongest_bragg_peak_of_the_cations": 0.193, "barriers_ev": {"electrons": 1.301, "holes": 2.315}, "r2scan_gap_at_one_k_point_ev": 2.229, "largest_force_left_ev_angstrom": 0.07, "structure_from_learned_potential": {"lattice_angstrom": [[9.567, 5.524, 0.0], [-9.567, 5.524, 0.0], [0.0, 0.0, 48.793]], "sites_fractional": [["Ga", 0.9921, 0.4908, 0.5772], ["Ga", 0.1681, 0.8298, 0.5733], ["Ga", 0.995, 0.9952, 0.5733], ["Ga", 0.1642, 0.3295, 0.5747], ["Ga", 0.3305, 0.6575, 0.5755], ["Ga", 0.331, 0.1668, 0.575], ["Ga", 0.4996, 0.4966, 0.5752], ["Ga", 0.6626, 0.8299, 0.5735], ["Ga", 0.497, 0.9916, 0.5726], ["Ga", 0.6614, 0.3275, 0.5742], ["Ga", 0.8432, 0.6664, 0.5751], ["Ga", 0.8285, 0.1602, 0.5752], ["N", 0.162, 0.6586, 0.5635], ["N", 0.3338, 0.9997, 0.5618], ["N", 0.1627, 0.1623, 0.5617], ["N", 0.3325, 0.4954, 0.561], ["N", 0.4925, 0.8241, 0.5604], ["N", 0.4976, 0.3307, 0.5615], ["N", 0.6716, 0.6649, 0.5633], ["N", 0.8296, 0.9962, 0.5613], ["N", 0.6615, 0.1594, 0.5612], ["N", 0.8302, 0.4947, 0.5617], ["N", 0.005, 0.8343, 0.5602], ["N", 0.9964, 0.3278, 0.5622], ["Ga", 0.1658, 0.6646, 0.5225], ["Ga", 0.3335, 0.0006, 0.5217], ["Ga", 0.1663, 0.1665, 0.5219], ["Ga", 0.3333, 0.4995, 0.5217], ["Ga", 0.4986, 0.8316, 0.5211], ["Ga", 0.4998, 0.3333, 0.5218], ["Ga", 0.6676, 0.666, 0.5225], ["Ga", 0.833, 0.0002, 0.5216], ["Ga", 0.6665, 0.166, 0.5216], ["Ga", 0.8335, 0.4995, 0.5221], ["Ga", 0.0005, 0.8335, 0.5211], ["Ga", 0.9997, 0.3329, 0.5223], ["N", 0.0, 0.5, 0.5087], ["N", 0.1667, 0.8333, 0.5087], ["N", 0.0, 0.0, 0.5087], ["N", 0.1667, 0.3333, 0.5087], ["N", 0.3333, 0.6667, 0.5087], ["N", 0.3333, 0.1667, 0.5087], ["N", 0.5, 0.5, 0.5087], ["N", 0.6667, 0.8333, 0.5087], ["N", 0.5, 0.0, 0.5087], ["N", 0.6667, 0.3333, 0.5087], ["N", 0.8333, 0.6667, 0.5087], ["N", 0.8333, 0.1667, 0.5087], ["Ga", 0.0, 0.5, 0.4686], ["Ga", 0.1667, 0.8333, 0.4686], ["Ga", 0.0, 0.0, 0.4686], ["Ga", 0.1667, 0.3333, 0.4686], ["Ga", 0.3333, 0.6667, 0.4686], ["Ga", 0.3333, 0.1667, 0.4686], ["Ga", 0.5, 0.5, 0.4686], ["Ga", 0.6667, 0.8333, 0.4686], ["Ga", 0.5, 0.0, 0.4686], ["Ga", 0.6667, 0.3333, 0.4686], ["Ga", 0.8333, 0.6667, 0.4686], ["Ga", 0.8333, 0.1667, 0.4686], ["N", 0.1667, 0.6667, 0.4555], ["N", 0.3333, 1.0, 0.4555], ["N", 0.1667, 0.1667, 0.4555], ["N", 0.3333, 0.5, 0.4555], ["N", 0.5, 0.8333, 0.4555], ["N", 0.5, 0.3333, 0.4555], ["N", 0.6667, 0.6667, 0.4555], ["N", 0.8333, 1.0, 0.4555], ["N", 0.6667, 0.1667, 0.4555], ["N", 0.8333, 0.5, 0.4555], ["N", 0.0, 0.8333, 0.4555], ["N", 1.0, 0.3333, 0.4555], ["Ga", 0.1667, 0.6667, 0.4153], ["Ga", 0.3333, 1.0, 0.4153], ["Ga", 0.1667, 0.1667, 0.4153], ["Ga", 0.3333, 0.5, 0.4153], ["Ga", 0.5, 0.8333, 0.4153], ["Ga", 0.5, 0.3333, 0.4153], ["Ga", 0.6667, 0.6667, 0.4153], ["Ga", 0.8333, 1.0, 0.4153], ["Ga", 0.6667, 0.1667, 0.4153], ["Ga", 0.8333, 0.5, 0.4153], ["Ga", 0.0, 0.8333, 0.4153], ["Ga", 1.0, 0.3333, 0.4153], ["N", 0.0, 0.5, 0.4022], ["N", 0.1667, 0.8333, 0.4022], ["N", 0.0, 0.0, 0.4022], ["N", 0.1667, 0.3333, 0.4022], ["N", 0.3333, 0.6667, 0.4022], ["N", 0.3333, 0.1667, 0.4022], ["N", 0.5, 0.5, 0.4022], ["N", 0.6667, 0.8333, 0.4022], ["N", 0.5, 0.0, 0.4022], ["N", 0.6667, 0.3333, 0.4022], ["N", 0.8333, 0.6667, 0.4022], ["N", 0.8333, 0.1667, 0.4022], ["Ga", 0.0, 0.5, 0.3621], ["Ga", 0.1667, 0.8333, 0.3621], ["Ga", 0.0, 0.0, 0.3621], ["Ga", 0.1667, 0.3333, 0.3621], ["Ga", 0.3333, 0.6667, 0.3621], ["Ga", 0.3333, 0.1667, 0.3621], ["Ga", 0.5, 0.5, 0.3621], ["Ga", 0.6667, 0.8333, 0.3621], ["Ga", 0.5, 0.0, 0.3621], ["Ga", 0.6667, 0.3333, 0.3621], ["Ga", 0.8333, 0.6667, 0.3621], ["Ga", 0.8333, 0.1667, 0.3621], ["N", 0.1667, 0.6667, 0.349], ["N", 0.3333, 1.0, 0.349], ["N", 0.1667, 0.1667, 0.349], ["N", 0.3333, 0.5, 0.349], ["N", 0.5, 0.8333, 0.349], ["N", 0.5, 0.3333, 0.349], ["N", 0.6667, 0.6667, 0.349], ["N", 0.8333, 1.0, 0.349], ["N", 0.6667, 0.1667, 0.349], ["N", 0.8333, 0.5, 0.349], ["N", 0.0, 0.8333, 0.349], ["N", 1.0, 0.3333, 0.349], ["H", 0.3333, 1.0, 0.3281], ["H", 0.1667, 0.1667, 0.3281], ["H", 0.3333, 0.5, 0.3281], ["H", 0.5, 0.8333, 0.3281], ["H", 0.6667, 0.6667, 0.3281], ["H", 0.6667, 0.1667, 0.3281], ["H", 0.8333, 0.5, 0.3281], ["H", 0.0, 0.8333, 0.3281], ["H", 1.0, 0.3333, 0.3281], ["Ga", 0.0004, 0.493, 0.9986], ["Ga", 0.1684, 0.8286, 0.0031], ["Ga", 0.9969, 0.9993, 0.9997], ["Ga", 0.1634, 0.329, 0.0029], ["Ga", 0.3345, 0.6701, 0.0003], ["Ga", 0.333, 0.1674, 0.9989], ["Ga", 0.5001, 0.4991, 0.9987], ["Ga", 0.6656, 0.8298, 0.9984], ["Ga", 0.498, 0.9993, 0.0012], ["Ga", 0.6655, 0.3327, 0.0008], ["Ga", 0.8411, 0.6653, 0.999], ["Ga", 0.8315, 0.1665, 0.0003], ["N", 0.1629, 0.6597, 0.0141], ["N", 0.3305, 0.9997, 0.0134], ["N", 0.1654, 0.161, 0.0138], ["N", 0.3337, 0.5018, 0.0127], ["N", 0.5015, 0.8346, 0.0135], ["N", 0.4976, 0.3331, 0.0136], ["N", 0.6712, 0.6637, 0.0115], ["N", 0.829, 0.998, 0.0128], ["N", 0.6635, 0.1656, 0.014], ["N", 0.836, 0.4969, 0.0123], ["N", 0.0022, 0.8347, 0.0133], ["N", 0.9985, 0.3305, 0.0142], ["Ga", 0.1659, 0.6647, 0.0535], ["Ga", 0.3334, 0.0009, 0.0534], ["Ga", 0.1667, 0.1649, 0.0534], ["Ga", 0.3342, 0.5009, 0.0529], ["Ga", 0.5007, 0.8338, 0.0531], ["Ga", 0.4994, 0.3333, 0.053], ["Ga", 0.6674, 0.6661, 0.0522], ["Ga", 0.8323, 0.9997, 0.0527], ["Ga", 0.6664, 0.1667, 0.0534], ["Ga", 0.8342, 0.4997, 0.0526], ["Ga", 0.9999, 0.8338, 0.0532], ["Ga", 0.9993, 0.3333, 0.0535], ["N", 0.0, 0.5, 0.0663], ["N", 0.1667, 0.8333, 0.0663], ["N", 0.0, 0.0, 0.0663], ["N", 0.1667, 0.3333, 0.0663], ["N", 0.3333, 0.6667, 0.0663], ["N", 0.3333, 0.1667, 0.0663], ["N", 0.5, 0.5, 0.0663], ["N", 0.6667, 0.8333, 0.0663], ["N", 0.5, 0.0, 0.0663], ["N", 0.6667, 0.3333, 0.0663], ["N", 0.8333, 0.6667, 0.0663], ["N", 0.8333, 0.1667, 0.0663], ["Ga", 0.0, 0.5, 0.1065], ["Ga", 0.1667, 0.8333, 0.1065], ["Ga", 0.0, 0.0, 0.1065], ["Ga", 0.1667, 0.3333, 0.1065], ["Ga", 0.3333, 0.6667, 0.1065], ["Ga", 0.3333, 0.1667, 0.1065], ["Ga", 0.5, 0.5, 0.1065], ["Ga", 0.6667, 0.8333, 0.1065], ["Ga", 0.5, 0.0, 0.1065], ["Ga", 0.6667, 0.3333, 0.1065], ["Ga", 0.8333, 0.6667, 0.1065], ["Ga", 0.8333, 0.1667, 0.1065], ["N", 0.1667, 0.6667, 0.1196], ["N", 0.3333, 1.0, 0.1196], ["N", 0.1667, 0.1667, 0.1196], ["N", 0.3333, 0.5, 0.1196], ["N", 0.5, 0.8333, 0.1196], ["N", 0.5, 0.3333, 0.1196], ["N", 0.6667, 0.6667, 0.1196], ["N", 0.8333, 1.0, 0.1196], ["N", 0.6667, 0.1667, 0.1196], ["N", 0.8333, 0.5, 0.1196], ["N", 0.0, 0.8333, 0.1196], ["N", 1.0, 0.3333, 0.1196], ["Ga", 0.1667, 0.6667, 0.1597], ["Ga", 0.3333, 1.0, 0.1597], ["Ga", 0.1667, 0.1667, 0.1597], ["Ga", 0.3333, 0.5, 0.1597], ["Ga", 0.5, 0.8333, 0.1597], ["Ga", 0.5, 0.3333, 0.1597], ["Ga", 0.6667, 0.6667, 0.1597], ["Ga", 0.8333, 1.0, 0.1597], ["Ga", 0.6667, 0.1667, 0.1597], ["Ga", 0.8333, 0.5, 0.1597], ["Ga", 0.0, 0.8333, 0.1597], ["Ga", 1.0, 0.3333, 0.1597], ["N", 0.0, 0.5, 0.1728], ["N", 0.1667, 0.8333, 0.1728], ["N", 0.0, 0.0, 0.1728], ["N", 0.1667, 0.3333, 0.1728], ["N", 0.3333, 0.6667, 0.1728], ["N", 0.3333, 0.1667, 0.1728], ["N", 0.5, 0.5, 0.1728], ["N", 0.6667, 0.8333, 0.1728], ["N", 0.5, 0.0, 0.1728], ["N", 0.6667, 0.3333, 0.1728], ["N", 0.8333, 0.6667, 0.1728], ["N", 0.8333, 0.1667, 0.1728], ["Ga", 0.0, 0.5, 0.2129], ["Ga", 0.1667, 0.8333, 0.2129], ["Ga", 0.0, 0.0, 0.2129], ["Ga", 0.1667, 0.3333, 0.2129], ["Ga", 0.3333, 0.6667, 0.2129], ["Ga", 0.3333, 0.1667, 0.2129], ["Ga", 0.5, 0.5, 0.2129], ["Ga", 0.6667, 0.8333, 0.2129], ["Ga", 0.5, 0.0, 0.2129], ["Ga", 0.6667, 0.3333, 0.2129], ["Ga", 0.8333, 0.6667, 0.2129], ["Ga", 0.8333, 0.1667, 0.2129], ["N", 0.1667, 0.6667, 0.226], ["N", 0.3333, 1.0, 0.226], ["N", 0.1667, 0.1667, 0.226], ["N", 0.3333, 0.5, 0.226], ["N", 0.5, 0.8333, 0.226], ["N", 0.5, 0.3333, 0.226], ["N", 0.6667, 0.6667, 0.226], ["N", 0.8333, 1.0, 0.226], ["N", 0.6667, 0.1667, 0.226], ["N", 0.8333, 0.5, 0.226], ["N", 0.0, 0.8333, 0.226], ["N", 1.0, 0.3333, 0.226], ["H", 0.3333, 1.0, 0.2469], ["H", 0.1667, 0.1667, 0.2469], ["H", 0.3333, 0.5, 0.2469], ["H", 0.5, 0.8333, 0.2469], ["H", 0.6667, 0.6667, 0.2469], ["H", 0.6667, 0.1667, 0.2469], ["H", 0.8333, 0.5, 0.2469], ["H", 0.0, 0.8333, 0.2469], ["H", 1.0, 0.3333, 0.2469], ["O", 0.936, 0.9466, 0.7232], ["Ta", 0.2912, 0.2121, 0.7436], ["O", 0.7737, 0.4154, 0.6625], ["O", 0.6369, 0.3398, 0.9636], ["O", 0.0224, 0.1039, 0.8624], ["B", 0.0325, 0.7765, 0.9535], ["O", 0.2713, 0.2435, 0.9094], ["B", 0.9479, 0.9147, 0.9411], ["O", 0.5284, 0.0878, 0.7105], ["O", 0.9876, 0.2624, 0.9132], ["B", 0.553, 0.8754, 0.6244], ["O", 0.8565, 0.5771, 0.7976], ["O", 0.607, 0.7713, 0.9632], ["O", 0.3433, 0.9253, 0.6536], ["B", 0.9146, 0.4427, 0.8723], ["B", 0.2669, 0.1608, 0.6358], ["Ta", 0.9692, 0.6705, 0.8278], ["O", 0.4746, 0.0245, 0.9644], ["O", 0.4604, 0.2283, 0.6736], ["B", 0.2281, 0.8024, 0.8288], ["O", 0.1875, 0.677, 0.9246], ["O", 0.6908, 0.3567, 0.7818], ["O", 0.2448, 0.0186, 0.7394], ["Ta", 0.0828, 0.4737, 0.9257], ["O", 0.1551, 0.8218, 0.8496], ["O", 0.952, 0.4408, 0.6135], ["B", 0.85, 0.8237, 0.8957], ["Ta", 0.5652, 0.5073, 0.7354], ["B", 0.2323, 0.7252, 0.9506], ["O", 0.9693, 0.958, 0.6106], ["Ta", 0.5521, 0.737, 0.6859], ["O", 0.5525, 0.8273, 0.9186], ["O", 0.3799, 0.4192, 0.7464], ["O", 0.25, 0.0673, 0.8793], ["B", 0.4966, 0.9175, 0.8266], ["O", 0.6303, 0.8417, 0.6095], ["O", 0.1924, 0.0658, 0.8243], ["O", 0.7935, 0.15, 0.6119], ["O", 0.7713, 0.2927, 0.7157], ["O", 0.4116, 0.7895, 0.6954], ["O", 0.3013, 0.2438, 0.7036], ["O", 0.1812, 0.3382, 0.612], ["O", 0.7242, 0.7627, 0.8808], ["O", 0.6608, 0.3089, 0.6111], ["O", 0.9081, 0.6802, 0.9635], ["O", 0.2889, 0.1853, 0.7829], ["Ta", 0.0927, 0.9737, 0.8565], ["Ta", 0.299, 0.3411, 0.9439], ["B", 0.3222, 0.1637, 0.899], ["O", 0.753, 0.0222, 0.8833], ["O", 0.5364, 0.8801, 0.85], ["O", 0.33, 0.176, 0.6119], ["Ta", 0.6478, 0.3013, 0.6877], ["O", 0.175, 0.0346, 0.6468], ["B", 0.3525, 0.2515, 0.6783], ["O", 0.6202, 0.4455, 0.7052], ["O", 0.1596, 0.787, 0.9637], ["O", 0.2517, 0.4689, 0.926], ["O", 0.6648, 0.9639, 0.698], ["O", 0.5173, 0.1222, 0.7805], ["O", 0.8451, 0.8733, 0.9211], ["O", 0.6942, 0.5623, 0.7646], ["B", 0.3011, 0.5349, 0.8745], ["B", 0.1451, 0.9216, 0.7563], ["O", 0.5676, 0.6662, 0.7209], ["O", 0.5912, 0.9827, 0.8059], ["Ta", 0.329, 0.4825, 0.632], ["O", 0.1475, 0.282, 0.9663], ["O", 0.9328, 0.697, 0.6086], ["O", 0.8974, 0.5323, 0.8551], ["O", 0.8247, 0.2254, 0.9657], ["B", 0.9805, 0.0787, 0.7324], ["O", 0.2991, 0.2772, 0.6538], ["Ta", 0.5973, 0.827, 0.8822], ["O", 0.3473, 0.1903, 0.9602], ["Ta", 0.5242, 0.1818, 0.9434], ["O", 0.4575, 0.9228, 0.6121], ["O", 0.886, 0.3131, 0.8621], ["O", 0.6387, 0.1475, 0.6618], ["Ta", 0.492, 0.9711, 0.6794], ["O", 0.9441, 0.7819, 0.6641], ["O", 0.1401, 0.6902, 0.8126], ["B", 0.3352, 0.9034, 0.6265], ["O", 0.1536, 0.9353, 0.7843], ["O", 0.5088, 0.2864, 0.7491], ["O", 0.8634, 0.7199, 0.7092], ["O", 0.9007, 0.1376, 0.7272], ["O", 0.3248, 0.6293, 0.6133], ["Ta", 0.9253, 0.1835, 0.8798], ["O", 0.0329, 0.4805, 0.961], ["B", 0.2153, 0.0648, 0.7971], ["Ta", 0.7186, 0.1065, 0.7244], ["O", 0.4504, 0.5809, 0.6654], ["O", 0.9585, 0.4807, 0.8983], ["O", 0.4587, 0.4716, 0.9617], ["O", 0.1766, 0.4439, 0.8712], ["O", 0.7168, 0.0012, 0.9487], ["O", 0.2098, 0.8607, 0.6129], ["O", 0.4784, 0.493, 0.6123], ["O", 0.3273, 0.71, 0.9642], ["B", 0.0549, 0.3672, 0.6628], ["O", 0.9407, 0.8198, 0.8311], ["O", 0.0536, 0.8825, 0.9369], ["O", 0.1003, 0.1582, 0.7461], ["O", 0.6776, 0.1715, 0.9266], ["O", 0.9266, 0.2801, 0.6626], ["O", 0.3633, 0.8879, 0.8225], ["B", 0.7438, 0.135, 0.9462], ["O", 0.5537, 0.8689, 0.6521], ["O", 0.6603, 0.045, 0.7604], ["O", 0.9677, 0.8446, 0.884], ["O", 0.4466, 0.1817, 0.9083], ["O", 0.0257, 0.8114, 0.7455], ["O", 0.4286, 0.6344, 0.876], ["B", 0.5689, 0.2546, 0.7701], ["Ta", 0.0311, 0.8596, 0.6308], ["B", 0.6245, 0.8646, 0.944], ["O", 0.1827, 0.4562, 0.6628], ["B", 0.5871, 0.0499, 0.7829], ["O", 0.7328, 0.7678, 0.6756], ["Ta", 0.7973, 0.2987, 0.6317], ["B", 0.7467, 0.4982, 0.781], ["O", 0.9445, 0.9792, 0.9637], ["B", 0.9453, 0.8274, 0.7265], ["B", 0.8428, 0.7551, 0.683]]}, "structure_after_r2scan": {"lattice_angstrom": [[9.567, 5.524, 0.0], [-9.567, 5.524, 0.0], [0.0, 0.0, 48.793]], "sites_fractional": [["Ga", 0.9952, 0.4941, 0.5768], ["Ga", 0.1702, 0.8331, 0.5734], ["Ga", 0.997, 0.9988, 0.5733], ["Ga", 0.1669, 0.3334, 0.575], ["Ga", 0.3331, 0.6615, 0.5753], ["Ga", 0.3329, 0.1698, 0.5748], ["Ga", 0.5022, 0.4999, 0.5751], ["Ga", 0.6644, 0.8333, 0.5737], ["Ga", 0.4989, 0.995, 0.5722], ["Ga", 0.6641, 0.3311, 0.5741], ["Ga", 0.845, 0.6696, 0.5755], ["Ga", 0.8308, 0.1638, 0.5752], ["N", 0.1645, 0.6624, 0.5634], ["N", 0.3353, 0.0024, 0.5618], ["N", 0.1648, 0.166, 0.5618], ["N", 0.335, 0.4989, 0.5611], ["N", 0.4947, 0.8276, 0.5603], ["N", 0.4998, 0.3338, 0.5615], ["N", 0.6736, 0.6685, 0.5634], ["N", 0.8314, 0.9993, 0.5613], ["N", 0.6636, 0.1627, 0.5612], ["N", 0.8331, 0.4988, 0.5619], ["N", 0.0069, 0.8372, 0.5605], ["N", 0.9989, 0.3308, 0.5622], ["Ga", 0.1661, 0.6651, 0.5224], ["Ga", 0.3336, 0.0009, 0.5215], ["Ga", 0.1665, 0.1671, 0.5219], ["Ga", 0.3335, 0.4998, 0.5217], ["Ga", 0.4989, 0.8319, 0.521], ["Ga", 0.5002, 0.3338, 0.5218], ["Ga", 0.6679, 0.6666, 0.5225], ["Ga", 0.8331, 0.0005, 0.5216], ["Ga", 0.6668, 0.1665, 0.5215], ["Ga", 0.8337, 0.5001, 0.5221], ["Ga", 0.0006, 0.8337, 0.5212], ["Ga", 0.0, 0.3332, 0.5223], ["N", 0.0, 0.5, 0.5087], ["N", 0.1667, 0.8333, 0.5087], ["N", 0.0, 0.0, 0.5087], ["N", 0.1667, 0.3333, 0.5087], ["N", 0.3333, 0.6667, 0.5087], ["N", 0.3333, 0.1667, 0.5087], ["N", 0.5, 0.5, 0.5087], ["N", 0.6667, 0.8333, 0.5087], ["N", 0.5, 0.0, 0.5087], ["N", 0.6667, 0.3333, 0.5087], ["N", 0.8333, 0.6667, 0.5087], ["N", 0.8333, 0.1667, 0.5087], ["Ga", 0.0, 0.5, 0.4686], ["Ga", 0.1667, 0.8333, 0.4686], ["Ga", 0.0, 0.0, 0.4686], ["Ga", 0.1667, 0.3333, 0.4686], ["Ga", 0.3333, 0.6667, 0.4686], ["Ga", 0.3333, 0.1667, 0.4686], ["Ga", 0.5, 0.5, 0.4686], ["Ga", 0.6667, 0.8333, 0.4686], ["Ga", 0.5, 0.0, 0.4686], ["Ga", 0.6667, 0.3333, 0.4686], ["Ga", 0.8333, 0.6667, 0.4686], ["Ga", 0.8333, 0.1667, 0.4686], ["N", 0.1667, 0.6667, 0.4555], ["N", 0.3333, 1.0, 0.4555], ["N", 0.1667, 0.1667, 0.4555], ["N", 0.3333, 0.5, 0.4555], ["N", 0.5, 0.8333, 0.4555], ["N", 0.5, 0.3333, 0.4555], ["N", 0.6667, 0.6667, 0.4555], ["N", 0.8333, 1.0, 0.4555], ["N", 0.6667, 0.1667, 0.4555], ["N", 0.8333, 0.5, 0.4555], ["N", 0.0, 0.8333, 0.4555], ["N", 1.0, 0.3333, 0.4555], ["Ga", 0.1667, 0.6667, 0.4153], ["Ga", 0.3333, 1.0, 0.4153], ["Ga", 0.1667, 0.1667, 0.4153], ["Ga", 0.3333, 0.5, 0.4153], ["Ga", 0.5, 0.8333, 0.4153], ["Ga", 0.5, 0.3333, 0.4153], ["Ga", 0.6667, 0.6667, 0.4153], ["Ga", 0.8333, 1.0, 0.4153], ["Ga", 0.6667, 0.1667, 0.4153], ["Ga", 0.8333, 0.5, 0.4153], ["Ga", 0.0, 0.8333, 0.4153], ["Ga", 1.0, 0.3333, 0.4153], ["N", 0.0, 0.5, 0.4022], ["N", 0.1667, 0.8333, 0.4022], ["N", 0.0, 0.0, 0.4022], ["N", 0.1667, 0.3333, 0.4022], ["N", 0.3333, 0.6667, 0.4022], ["N", 0.3333, 0.1667, 0.4022], ["N", 0.5, 0.5, 0.4022], ["N", 0.6667, 0.8333, 0.4022], ["N", 0.5, 0.0, 0.4022], ["N", 0.6667, 0.3333, 0.4022], ["N", 0.8333, 0.6667, 0.4022], ["N", 0.8333, 0.1667, 0.4022], ["Ga", 0.0, 0.5, 0.3621], ["Ga", 0.1667, 0.8333, 0.3621], ["Ga", 0.0, 0.0, 0.3621], ["Ga", 0.1667, 0.3333, 0.3621], ["Ga", 0.3333, 0.6667, 0.3621], ["Ga", 0.3333, 0.1667, 0.3621], ["Ga", 0.5, 0.5, 0.3621], ["Ga", 0.6667, 0.8333, 0.3621], ["Ga", 0.5, 0.0, 0.3621], ["Ga", 0.6667, 0.3333, 0.3621], ["Ga", 0.8333, 0.6667, 0.3621], ["Ga", 0.8333, 0.1667, 0.3621], ["N", 0.1667, 0.6667, 0.349], ["N", 0.3333, 1.0, 0.349], ["N", 0.1667, 0.1667, 0.349], ["N", 0.3333, 0.5, 0.349], ["N", 0.5, 0.8333, 0.349], ["N", 0.5, 0.3333, 0.349], ["N", 0.6667, 0.6667, 0.349], ["N", 0.8333, 1.0, 0.349], ["N", 0.6667, 0.1667, 0.349], ["N", 0.8333, 0.5, 0.349], ["N", 0.0, 0.8333, 0.349], ["N", 1.0, 0.3333, 0.349], ["H", 0.3333, 1.0, 0.3281], ["H", 0.1667, 0.1667, 0.3281], ["H", 0.3333, 0.5, 0.3281], ["H", 0.5, 0.8333, 0.3281], ["H", 0.6667, 0.6667, 0.3281], ["H", 0.6667, 0.1667, 0.3281], ["H", 0.8333, 0.5, 0.3281], ["H", 0.0, 0.8333, 0.3281], ["H", 1.0, 0.3333, 0.3281], ["Ga", 0.002, 0.496, 0.9985], ["Ga", 0.168, 0.8319, 0.0036], ["Ga", 0.9977, 0.0028, 0.0005], ["Ga", 0.1652, 0.3323, 0.0028], ["Ga", 0.3351, 0.6743, 0.0004], ["Ga", 0.3337, 0.1706, 0.9987], ["Ga", 0.5018, 0.5027, 0.9997], ["Ga", 0.6664, 0.8322, 0.9988], ["Ga", 0.4985, 0.0018, 0.0011], ["Ga", 0.6664, 0.3353, 0.0008], ["Ga", 0.841, 0.6678, 0.9994], ["Ga", 0.8336, 0.1694, 0.0002], ["N", 0.1635, 0.6629, 0.0142], ["N", 0.3312, 0.0028, 0.0135], ["N", 0.1671, 0.1646, 0.0138], ["N", 0.3346, 0.5056, 0.0128], ["N", 0.5029, 0.8376, 0.0135], ["N", 0.4986, 0.3354, 0.0136], ["N", 0.6722, 0.6666, 0.012], ["N", 0.8297, 0.0006, 0.0132], ["N", 0.6649, 0.168, 0.0137], ["N", 0.8373, 0.4995, 0.0122], ["N", 0.0022, 0.8373, 0.0136], ["N", 0.0005, 0.334, 0.0141], ["Ga", 0.1659, 0.6649, 0.0536], ["Ga", 0.3336, 0.0015, 0.0534], ["Ga", 0.1671, 0.1655, 0.0534], ["Ga", 0.334, 0.5013, 0.053], ["Ga", 0.5009, 0.8343, 0.0531], ["Ga", 0.4994, 0.3334, 0.0531], ["Ga", 0.6676, 0.6667, 0.0525], ["Ga", 0.8322, 0.0, 0.0529], ["Ga", 0.6665, 0.1669, 0.0532], ["Ga", 0.8343, 0.4999, 0.0526], ["Ga", 0.9998, 0.8341, 0.0534], ["Ga", 0.9996, 0.3337, 0.0535], ["N", 0.0, 0.5, 0.0663], ["N", 0.1667, 0.8333, 0.0663], ["N", 0.0, 0.0, 0.0663], ["N", 0.1667, 0.3333, 0.0663], ["N", 0.3333, 0.6667, 0.0663], ["N", 0.3333, 0.1667, 0.0663], ["N", 0.5, 0.5, 0.0663], ["N", 0.6667, 0.8333, 0.0663], ["N", 0.5, 0.0, 0.0663], ["N", 0.6667, 0.3333, 0.0663], ["N", 0.8333, 0.6667, 0.0663], ["N", 0.8333, 0.1667, 0.0663], ["Ga", 0.0, 0.5, 0.1065], ["Ga", 0.1667, 0.8333, 0.1065], ["Ga", 0.0, 0.0, 0.1065], ["Ga", 0.1667, 0.3333, 0.1065], ["Ga", 0.3333, 0.6667, 0.1065], ["Ga", 0.3333, 0.1667, 0.1065], ["Ga", 0.5, 0.5, 0.1065], ["Ga", 0.6667, 0.8333, 0.1065], ["Ga", 0.5, 0.0, 0.1065], ["Ga", 0.6667, 0.3333, 0.1065], ["Ga", 0.8333, 0.6667, 0.1065], ["Ga", 0.8333, 0.1667, 0.1065], ["N", 0.1667, 0.6667, 0.1196], ["N", 0.3333, 1.0, 0.1196], ["N", 0.1667, 0.1667, 0.1196], ["N", 0.3333, 0.5, 0.1196], ["N", 0.5, 0.8333, 0.1196], ["N", 0.5, 0.3333, 0.1196], ["N", 0.6667, 0.6667, 0.1196], ["N", 0.8333, 1.0, 0.1196], ["N", 0.6667, 0.1667, 0.1196], ["N", 0.8333, 0.5, 0.1196], ["N", 0.0, 0.8333, 0.1196], ["N", 1.0, 0.3333, 0.1196], ["Ga", 0.1667, 0.6667, 0.1597], ["Ga", 0.3333, 1.0, 0.1597], ["Ga", 0.1667, 0.1667, 0.1597], ["Ga", 0.3333, 0.5, 0.1597], ["Ga", 0.5, 0.8333, 0.1597], ["Ga", 0.5, 0.3333, 0.1597], ["Ga", 0.6667, 0.6667, 0.1597], ["Ga", 0.8333, 1.0, 0.1597], ["Ga", 0.6667, 0.1667, 0.1597], ["Ga", 0.8333, 0.5, 0.1597], ["Ga", 0.0, 0.8333, 0.1597], ["Ga", 1.0, 0.3333, 0.1597], ["N", 0.0, 0.5, 0.1728], ["N", 0.1667, 0.8333, 0.1728], ["N", 0.0, 0.0, 0.1728], ["N", 0.1667, 0.3333, 0.1728], ["N", 0.3333, 0.6667, 0.1728], ["N", 0.3333, 0.1667, 0.1728], ["N", 0.5, 0.5, 0.1728], ["N", 0.6667, 0.8333, 0.1728], ["N", 0.5, 0.0, 0.1728], ["N", 0.6667, 0.3333, 0.1728], ["N", 0.8333, 0.6667, 0.1728], ["N", 0.8333, 0.1667, 0.1728], ["Ga", 0.0, 0.5, 0.2129], ["Ga", 0.1667, 0.8333, 0.2129], ["Ga", 0.0, 0.0, 0.2129], ["Ga", 0.1667, 0.3333, 0.2129], ["Ga", 0.3333, 0.6667, 0.2129], ["Ga", 0.3333, 0.1667, 0.2129], ["Ga", 0.5, 0.5, 0.2129], ["Ga", 0.6667, 0.8333, 0.2129], ["Ga", 0.5, 0.0, 0.2129], ["Ga", 0.6667, 0.3333, 0.2129], ["Ga", 0.8333, 0.6667, 0.2129], ["Ga", 0.8333, 0.1667, 0.2129], ["N", 0.1667, 0.6667, 0.226], ["N", 0.3333, 1.0, 0.226], ["N", 0.1667, 0.1667, 0.226], ["N", 0.3333, 0.5, 0.226], ["N", 0.5, 0.8333, 0.226], ["N", 0.5, 0.3333, 0.226], ["N", 0.6667, 0.6667, 0.226], ["N", 0.8333, 1.0, 0.226], ["N", 0.6667, 0.1667, 0.226], ["N", 0.8333, 0.5, 0.226], ["N", 0.0, 0.8333, 0.226], ["N", 1.0, 0.3333, 0.226], ["H", 0.3333, 1.0, 0.2469], ["H", 0.1667, 0.1667, 0.2469], ["H", 0.3333, 0.5, 0.2469], ["H", 0.5, 0.8333, 0.2469], ["H", 0.6667, 0.6667, 0.2469], ["H", 0.6667, 0.1667, 0.2469], ["H", 0.8333, 0.5, 0.2469], ["H", 0.0, 0.8333, 0.2469], ["H", 1.0, 0.3333, 0.2469], ["O", 0.9534, 0.9784, 0.7234], ["Ta", 0.3114, 0.2485, 0.7428], ["O", 0.7883, 0.4356, 0.6616], ["O", 0.6388, 0.343, 0.9636], ["O", 0.0204, 0.1378, 0.8611], ["B", 0.0286, 0.7844, 0.9536], ["O", 0.3033, 0.2815, 0.9085], ["B", 0.9537, 0.9344, 0.9413], ["O", 0.5387, 0.1136, 0.7103], ["O", 0.9945, 0.2842, 0.9122], ["B", 0.5613, 0.8923, 0.6241], ["O", 0.8775, 0.6136, 0.7977], ["O", 0.6136, 0.7722, 0.9631], ["O", 0.3544, 0.9462, 0.6532], ["B", 0.9197, 0.475, 0.8741], ["B", 0.2738, 0.1729, 0.6355], ["Ta", 0.9853, 0.706, 0.8287], ["O", 0.468, 0.0324, 0.9648], ["O", 0.4749, 0.2491, 0.6724], ["B", 0.2437, 0.844, 0.8299], ["O", 0.1973, 0.6996, 0.9246], ["O", 0.7104, 0.3935, 0.7824], ["O", 0.2675, 0.0548, 0.7391], ["Ta", 0.0905, 0.4966, 0.9248], ["O", 0.1659, 0.8658, 0.8493], ["O", 0.9616, 0.4522, 0.6135], ["B", 0.8614, 0.8606, 0.8954], ["Ta", 0.5887, 0.5405, 0.7347], ["B", 0.2365, 0.7428, 0.9511], ["O", 0.9773, 0.9704, 0.6108], ["Ta", 0.565, 0.7613, 0.6846], ["O", 0.5624, 0.8463, 0.9198], ["O", 0.4034, 0.4552, 0.7454], ["O", 0.26, 0.1113, 0.8758], ["B", 0.5086, 0.9487, 0.8276], ["O", 0.6359, 0.8538, 0.6096], ["O", 0.1896, 0.1045, 0.8222], ["O", 0.801, 0.1604, 0.6121], ["O", 0.7834, 0.3148, 0.7151], ["O", 0.4258, 0.8145, 0.6952], ["O", 0.3252, 0.2769, 0.7029], ["O", 0.1881, 0.3522, 0.6122], ["O", 0.7361, 0.7952, 0.8804], ["O", 0.6688, 0.3193, 0.6112], ["O", 0.9047, 0.6888, 0.9636], ["O", 0.3042, 0.222, 0.782], ["Ta", 0.0976, 0.0135, 0.855], ["Ta", 0.3089, 0.3601, 0.9441], ["B", 0.3375, 0.1899, 0.8974], ["O", 0.7476, 0.0486, 0.8842], ["O", 0.5426, 0.8964, 0.8496], ["O", 0.3379, 0.1872, 0.6117], ["Ta", 0.6628, 0.3268, 0.6872], ["O", 0.1809, 0.0479, 0.6467], ["B", 0.3682, 0.2736, 0.6773], ["O", 0.6354, 0.471, 0.7043], ["O", 0.1564, 0.7964, 0.9642], ["O", 0.2595, 0.4883, 0.9273], ["O", 0.6765, 0.9899, 0.6984], ["O", 0.5332, 0.161, 0.7824], ["O", 0.8554, 0.9084, 0.9209], ["O", 0.7162, 0.5982, 0.7643], ["B", 0.3053, 0.5812, 0.8798], ["B", 0.1657, 0.9574, 0.7555], ["O", 0.5856, 0.6961, 0.7199], ["O", 0.6034, 0.0162, 0.8071], ["Ta", 0.3378, 0.4959, 0.6318], ["O", 0.1553, 0.2937, 0.9661], ["O", 0.9323, 0.7071, 0.6095], ["O", 0.9154, 0.5726, 0.8568], ["O", 0.8363, 0.2358, 0.9656], ["B", 0.9956, 0.1096, 0.7329], ["O", 0.3075, 0.291, 0.6533], ["Ta", 0.6044, 0.8523, 0.8831], ["O", 0.3495, 0.2005, 0.9599], ["Ta", 0.5209, 0.1873, 0.9435], ["O", 0.4636, 0.9356, 0.6119], ["O", 0.8904, 0.3467, 0.8625], ["O", 0.6532, 0.1685, 0.6617], ["Ta", 0.5032, 0.9956, 0.6793], ["O", 0.9561, 0.7982, 0.6651], ["O", 0.1595, 0.7259, 0.8148], ["B", 0.3422, 0.9177, 0.6263], ["O", 0.1688, 0.9712, 0.7835], ["O", 0.5293, 0.3215, 0.7494], ["O", 0.8728, 0.7492, 0.7101], ["O", 0.9068, 0.1602, 0.7308], ["O", 0.334, 0.6423, 0.6133], ["Ta", 0.9193, 0.2093, 0.8795], ["O", 0.0401, 0.4956, 0.9605], ["B", 0.2244, 0.1017, 0.7959], ["Ta", 0.7264, 0.1293, 0.7252], ["O", 0.4635, 0.6022, 0.6649], ["O", 0.9474, 0.4997, 0.901], ["O", 0.4673, 0.4836, 0.9624], ["O", 0.1748, 0.5136, 0.8787], ["O", 0.6975, 0.0049, 0.9555], ["O", 0.2143, 0.8688, 0.6132], ["O", 0.4855, 0.5032, 0.6124], ["O", 0.3325, 0.7299, 0.965], ["B", 0.0663, 0.3823, 0.6628], ["O", 0.9476, 0.8502, 0.8313], ["O", 0.0496, 0.8899, 0.9368], ["O", 0.1209, 0.1951, 0.7443], ["O", 0.6766, 0.1731, 0.9279], ["O", 0.938, 0.2955, 0.6625], ["O", 0.3793, 0.9329, 0.8249], ["B", 0.7419, 0.1418, 0.9483], ["O", 0.5662, 0.8929, 0.6519], ["O", 0.6588, 0.0687, 0.7607], ["O", 0.9818, 0.8886, 0.8839], ["O", 0.4451, 0.177, 0.9073], ["O", 0.0485, 0.8458, 0.7442], ["O", 0.4374, 0.6574, 0.8781], ["B", 0.5879, 0.2915, 0.7709], ["Ta", 0.0368, 0.8704, 0.6309], ["B", 0.6229, 0.8711, 0.9462], ["O", 0.1943, 0.471, 0.6633], ["B", 0.596, 0.082, 0.784], ["O", 0.7488, 0.798, 0.675], ["Ta", 0.8062, 0.3102, 0.6315], ["B", 0.7685, 0.5353, 0.7811], ["O", 0.9523, 0.9962, 0.9644], ["B", 0.9621, 0.8593, 0.7264], ["B", 0.8552, 0.781, 0.6833]]}, "definitions": "The barrier for holes is the channel's valence edge less the insulator's, and that for electrons is the insulator's conduction edge less the channel's. By our own rule, the glass's valence edge passes over one filled level for every 20 anions, which in oxides usually puts it 0.2 to 0.7 eV under the highest, and with nitrogen can put it further. Its conduction edge passes over up to as many empty levels that are spread over fewer than ten atoms.", "run_times": ["r²SCAN and HSE06 on the channel's crystal (4 atoms): 11 s on 16 vCPUs (Intel Xeon).", "melt, quench and vibrations of the glass with PET-MAD, 6 runs (116 atoms): 1,143 to 2,749 s each on 4 vCPUs (AMD EPYC, Intel Xeon).", "r²SCAN relaxation of the glass in the DFT code, 6 runs (116 atoms): 215 to 746 s each on 16 vCPUs (AMD EPYC, Intel Xeon).", "levels of the glass in the DFT code, once with HSE06 and twice with dielectric-dependent PBE0, 6 runs (116 atoms): 225 to 488 s each on 16 vCPUs (AMD EPYC, Intel Xeon).", "melt and quench of the insulator on the channel with PET-MAD, 10 runs (293 atoms): 819 to 2,374 s each on 16 vCPUs (AMD EPYC, Intel Xeon).", "r²SCAN relaxation of the stack in the DFT code, 10 runs (383 atoms): 414 to 1,333 s each on 16 vCPUs (AMD EPYC, Intel Xeon)."]}